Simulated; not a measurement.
{"formula": "BaAu6Sb2", "space_group": "P4/mmm", "property": "optical response and colour of a metal", "method": {"name": "r²SCAN", "program": "dft", "known_error": "In our tests on 21 metals, its reflectance near 633 nm missed the measured one by 4 percentage points in the median, but by 19 to 28 in copper, TiN and AuAl₂, and in an earlier test by 38 in VN."}, "notes": ["The spectrum is that of independent particles, without local fields or spin–orbit coupling. The free electrons' damping isn't calculated, but taken as 0.1 eV. The transitions between bands are smeared by 0.1 eV, and their lifetimes, which would smooth peaks and dips, are left out.", "A reflectance is a flat surface's at normal incidence, and the colour is that of its mirror reflection in daylight. They and ε are means over polarisations. The film is free-standing and has that mean ε, and the sunlight is AM1.5G. The sphere is far smaller than the wavelength, and a value for a range is a mean over photon energy. The dip is the lowest clear local minimum from 390 to 750 nm, and its place is only rough.", "r²SCAN puts the filled d bands of Au too high, so any transitions from them begin too low, in a true metal by some tenths of an eV.", "The lowest plasmon is taken as the first energy at which ε₁ rises through zero with an ε₂ under 2, or under 5 if that zero is sharp. The strongest peak of energy loss can lie far higher. Over 8 eV ε₁ often grazes zero, so the plasmon can be many eV wide, and another zero could have counted. Its energy hasn't been tested against measurement."], "values": {"unscreened_plasma_energy_of_free_electrons_eV": 4.61, "least_unscreened_plasma_energy_over_polarisations_eV": 4.28, "polarisation_of_plasmon_and_onset": "none, as they are those of the mean ε", "lowest_plasmon_eV": 10.64, "interband_onset_eV": null, "reflectance_percent": {"450 nm": 56, "550 nm": 53, "633 nm": 52, "650 nm": 51}, "permittivity_at_633_nm": {"ε1": -0.18, "ε2": 15}, "dip_in_reflectance": {"wavelength_nm": 670, "reflectance_percent": 51}, "interband_ε2": {"0.5 eV": 30, "0.75 eV": 23, "1 eV": 32, "1.25 eV": 32, "1.5 eV": 23, "2 eV": 15, "3 eV": 12, "5 eV": 4.9}, "plasmonic_quality_−ε1/ε2_at_633_nm": 0.01, "colour_CIELAB": {"L*": 78, "a*": 1, "b*": -3, "C*": 3}, "sunlight_absorbed_by_an_opaque_piece_percent": 41, "daylight_through_a_10_nm_film_percent": 28, "width_of_hyperbolic_range_eV": 0.0, "absorption_of_a_small_sphere_in_water_um2_per_um3": {"400 to 700 nm": 17, "700 to 1350 nm": 6.4}, "mean_interband_ε2_from_800_to_2500_nm": 28}, "structure": {"cell": {"a": 4.749, "c": 9.325}, "sites": [["Ba", "1a", 0, 0, 0], ["Au", "1b", 0, 0, 0.5], ["Au", "1d", 0.5, 0.5, 0.5], ["Au", "4i", 0, 0.5, 0.325], ["Sb", "2h", 0.5, 0.5, 0.1751]], "relaxed_in": "r²SCAN", "starting_structure": "a calculated one from the Alexandria database"}, "ground_state": {"method": "r²SCAN", "program": "dft", "energy_above_hull_meV_per_atom": 62, "magnetic_order": "none"}, "notes_on_the_results": {"notes": ["The free electrons' plasma energy is 4.61 eV (4.8 across c and 4.3 along c). The mean ε₁ first rises through zero at 0.90 eV, but with an ε₂ of 31 that is too damped to count as a plasmon. The lowest zero that is sharp, or has little loss, is the plasmon at 10.64 eV.", "Up to 8 eV, the mean ε₂ of the transitions between bands has a local peak of 34 at 1.1 eV. It is already over 1 at 0.3 eV, the lowest energy that is looked at, so no onset is given. A clear window, in which it stays under 1 just above the plasmon, is looked for only where the plasmon lies under 5 eV.", "At 633 nm, by axis, ε is 5.8 + 15i across c and −12 + 17i along c. Depending on the polarisation, it reflects 44% across c and 68% along c, a contrast of 24 points.", "The absorption of a small sphere of it in water has no strong, clear peak between 0.5 and 5 eV, but rises to 85 μm² per μm³ by 5 eV. The sphere's plasmon needs ε₁ near −3.5 and a small ε₂.", "From 1.71 eV to 2.58 eV, ε₁ is negative for one polarisation and positive for another, and that is the widest of several such stretches. But to count as hyperbolic it has to be larger in size than ε₂ in both, and no such range is 0.05 eV wide. Within that stretch it comes nearest at 1.92 eV, where ε is 5.5 + 14i across c and −13 + 17i along c."]}, "run_times": {"this_property": ["r²SCAN single point with independent-particle optics (9 atoms, 294 k-points, 147-point k-mesh for the optics, 145 bands, k·p interpolation between the k-points): 1.7 min on 4 vCPUs (Intel Xeon)."]}}